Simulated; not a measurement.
{"formula": "Ca2Zn4InGe3", "space_group": "P-4m2", "property": "plasma frequency and Fermi velocity", "method": {"name": "r²SCAN", "program": "The DFT code and BoltzTraP2 26.3.1", "known_error": "In our tests on 28 metals, its plasma frequencies missed the measured ones by 13% in the median and were mostly too high, most of all in the magnets Fe and FeSn, at 1.7 and 2.6 times the measured."}, "notes": ["BoltzTraP2 interpolated the bands from 1672 irreducible k-points. The sums over the Fermi surface are at 300 K, without spin–orbit coupling. The plasma frequency is Drude's, unscreened. All electrons are taken to have one mean free path λ, which isn't calculated. Correlations that make electrons heavier are left out."], "values": {"plasma_frequency_eV": 4.36, "rms_fermi_velocity_1e5_m_per_s": 8.83, "resistivity_times_mean_free_path_1e-16_ohm_m2": 25.8, "lowest_plasma_frequency_eV": 1.24, "highest_plasma_frequency_eV": 5.27, "resistivity_times_mean_free_path_along_best_axis_1e-16_ohm_m2": 18.0, "resistivity_times_mean_free_path_along_worst_axis_1e-16_ohm_m2": 193}, "structure": {"cell": {"a": 4.263, "c": 10.92}, "sites": [["Ca", "2g", 0, 0.5, 0.2378], ["Zn", "1a", 0, 0, 0], ["Zn", "1b", 0.5, 0.5, 0], ["Zn", "2g", 0, 0.5, 0.6466], ["In", "1c", 0.5, 0.5, 0.5], ["Ge", "1d", 0, 0, 0.5], ["Ge", "2g", 0, 0.5, 0.8673]], "relaxed_in": "r²SCAN", "starting_structure": "a calculated one from the Alexandria database"}, "ground_state": {"method": "r²SCAN", "program": "dft", "energy_above_hull_meV_per_atom": 19, "magnetic_order": "none"}, "notes_on_the_results": {"notes": ["The plasma frequency is 5.27 eV in the ab plane and 1.24 along c, with a root mean square of 4.36. On their own k-mesh, these sums have 0.19 states per eV and atom at the Fermi level.", "The resistivity times λ is 18.0 × 10⁻¹⁶ Ω m² in the ab plane and 193 along c, with a harmonic mean of 25.8."]}, "run_times": {"this_property": ["r²SCAN single point with band energies (10 atoms, 256 k-points, bands at 50 k-points): 25 s on 4 vCPUs (AMD EPYC).", "r²SCAN single point with band energies, 8 runs (10 atoms, 256 k-points): from 12 s (bands at 252 k-points) to 54 s (bands at 1,672 k-points) on 16 vCPUs (AMD EPYC), summing to 3.7 min.", "BoltzTraP2, band interpolation and Boltzmann transport, 5 runs (10 atoms): from 6 s (3 bands, 50 irreducible k-points) to 24 s (5 bands, 1,672 irreducible k-points) on 4 vCPUs (AMD EPYC), summing to 53 s.", "Together these used 64 vCPU-minutes."]}}